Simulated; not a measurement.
{"formula": "SrPd2Ag", "space_group": "R-3m", "property": "electric field gradients and quadrupole couplings", "method": {"name": "r²SCAN", "program": "our DFT code", "known_error": "In our tests on 74 crystals, 83 quadrupole couplings of various elements lay typically 10% from the measured ones, and within 25% four times in five, though small ones can be far off."}, "notes": ["The gradients are for atoms at rest. Vzz is the tensor's principal value of largest size. A coupling is the size of eQVzz/h, for the isotope's tabulated quadrupole moment Q (Stone, IAEA, INDC(NDS)-0833, 2021). A site's number counts its element's sites in the structure's order.", "The gradient at Pd is what is left of large parts that cancel. In our repeats of gradients over 0.3 × 10²¹ V/m² that passed our other checks, our DFT code's and VASP's sizes differed by over a quarter at 3 of 36 sites of Pd and 12 of 55 of Pt."], "caution": "Some of these results are doubtful; see the notes after them.", "structure": {"cell": {"a": 5.599, "c": 26.837}, "sites": [["Sr", "3a", 0, 0, 0], ["Sr", "6c", 0, 0, 0.1378], ["Pd", "18h", 0.1651, 0.8349, 0.2496], ["Ag", "3b", 0, 0, 0.5], ["Ag", "6c", 0, 0, 0.3334]], "relaxed_in": "r²SCAN", "starting_structure": "a guess, made by putting other elements into another crystal's structure, and relaxing or resizing it with learned potentials"}, "values": {"sites": {"Sr1": {"Vzz_1e21_V_per_m2": 5.35, "asymmetry": 0.0, "isotope": "87Sr", "quadrupole_coupling_size_MHz": 39.4, "highest_NQR_line_MHz": 6.57}, "Sr2": {"Vzz_1e21_V_per_m2": 0.81, "asymmetry": 0.0, "isotope": "87Sr", "quadrupole_coupling_size_MHz": 5.96, "highest_NQR_line_MHz": 0.993}, "Pd": {"Vzz_1e21_V_per_m2": -10.3, "asymmetry": 0.29, "Vzz_axis": "at 46° to its shortest bond (to Ag)", "isotope": "105Pd", "quadrupole_coupling_size_MHz": 165, "highest_NQR_line_MHz": 48.6}, "Ag1": {"Vzz_1e21_V_per_m2": -13.7, "asymmetry": 0.0}, "Ag2": {"Vzz_1e21_V_per_m2": -12.0, "asymmetry": 0.0}}}, "ground_state": {"method": "r²SCAN", "program": "our DFT code", "energy_above_hull_meV_per_atom": 1, "magnetic_order": "none"}, "notes_on_the_results": {"notes": ["By Löwdin's projections, Pd's d orbitals hold 9.46 electrons, and dxy + dx²−y² − (dxz + dyz)/2 − dz² is +0.06, with z along the axis of Vzz. These counts move charge from anions to cations, so they compare only between sites with like neighbours, and to about 0.03 electron. A positive imbalance makes Vzz more positive, but uneven p orbitals, which aren't counted, often outweigh it.", "At Sr1, Sr2, Ag1 and Ag2, a coarser mesh of k-points may change the gradient by up to a quarter, or by 0.04 × 10²¹ V/m² where it is small."]}, "run_times": {"this_property": ["Our DFT code, r²SCAN single point with electric field gradients (12 atoms, 864 k-points): 13 s on 16 vCPUs (AMD EPYC).", "Our DFT code, r²SCAN single point with electric field gradients (12 atoms, 392 k-points): 23 s on 4 vCPUs (AMD EPYC).", "Our DFT code, r²SCAN single point (12 atoms, 392 k-points): 34 s on 4 vCPUs (AMD EPYC).", "Together these used 7.3 vCPU-minutes."]}}